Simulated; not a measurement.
{"formula": "MgSn", "space_group": "Amm2", "property": "electric field gradients and quadrupole couplings", "method": {"name": "r²SCAN", "program": "dft", "known_error": "In our tests on 74 crystals, 83 quadrupole couplings of various elements lay typically 10% from the measured ones, and within 25% four times in five, though small ones can be far off."}, "notes": ["The gradients are for atoms at rest. Vzz is the tensor's principal value of largest size. A coupling is the size of eQVzz/h, for the isotope's tabulated quadrupole moment Q (Stone, IAEA, INDC(NDS)-0833, 2021). A site's number counts its element's sites in the structure's order.", "Spin–orbit coupling is left out, which can move the gradients at and beside Sn. In our tests it moved some heavy elements' by next to nothing, and Bi's in Bi₂Se₃ by over half.", "The remaining notes are on the crystal's structure and ground state.", "r²SCAN puts grey tin, the reference for Sn, about 0.1 eV per atom too far below white tin, the metal (against the real difference in Mehl et al., arXiv:2010.07168). So a metal's formation energy can be about 0.1 eV too high for each Sn atom, as our fit to measured intermetallics also finds, with a wide scatter. That changes its energy above the hull only where elemental Sn is a competing phase."], "caution": "Some of these results are doubtful; see the notes after them.", "values": {"sites": {"Mg1": {"Vzz_1e21_V_per_m2": -0.27, "asymmetry": 0.74, "Vzz_axis": "along a", "isotope": "25Mg", "quadrupole_coupling_size_MHz": 1.32, "highest_NQR_line_MHz": 0.364}, "Mg2": {"Vzz_1e21_V_per_m2": 0.58, "asymmetry": 0.29, "Vzz_axis": "along c", "isotope": "25Mg", "quadrupole_coupling_size_MHz": 2.79, "highest_NQR_line_MHz": 0.823}, "Mg3": {"Vzz_1e21_V_per_m2": -0.2, "asymmetry": 0.7, "Vzz_axis": "along a", "isotope": "25Mg", "quadrupole_coupling_size_MHz": 0.944, "highest_NQR_line_MHz": 0.263}, "Sn1": {"Vzz_1e21_V_per_m2": -7.04, "asymmetry": 0.17}, "Sn2": {"Vzz_1e21_V_per_m2": -12.8, "asymmetry": 0.2}, "Sn3": {"Vzz_1e21_V_per_m2": -6.6, "asymmetry": 0.64}}}, "structure": {"cell": {"a": 4.948, "b": 3.341, "c": 17.394}, "sites": [["Mg", "2a", 0, 0, 0], ["Mg", "2a", 0, 0, 0.3388], ["Mg", "2b", 0.5, 0, 0.122], ["Sn", "2a", 0, 0, 0.6547], ["Sn", "2b", 0.5, 0, 0.4656], ["Sn", "2b", 0.5, 0, 0.7815]], "relaxed_in": "r²SCAN", "starting_structure": "a calculated one from the Alexandria database"}, "ground_state": {"method": "r²SCAN", "program": "dft", "energy_above_hull_meV_per_atom": 174, "magnetic_order": "none"}, "notes_on_the_results": {"notes": ["At Mg3, a coarser mesh of k-points changes the gradient by 5%.", "At Sn1, Sn2 and Sn3, a coarser mesh of k-points may change the gradient by up to a quarter, or by 0.04 × 10²¹ V/m² where it is small.", "The remaining notes are on the crystal's structure and ground state.", "Another structure of this formula, one from the Materials Project in space group R-3m, lies 70 meV per atom below the crystal."]}, "run_times": {"this_property": ["r²SCAN single point with electric field gradients (6 atoms, 2,688 k-points): 26 s on 16 vCPUs (Intel Xeon).", "r²SCAN single point with electric field gradients (6 atoms, 1,280 k-points): 18 s on 4 vCPUs (AMD EPYC).", "Together these used 8.1 vCPU-minutes."]}}